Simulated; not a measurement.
{"formula": "YZrNi2P2", "space_group": "P6_3/mmc", "property": "plasma frequency and Fermi velocity", "method": {"name": "r²SCAN", "program": "The DFT code and BoltzTraP2 26.3.1", "known_error": "In our tests on 28 metals, its plasma frequencies missed the measured ones by 13% in the median and were mostly too high, most of all in the magnets Fe and FeSn, at 1.7 and 2.6 times the measured."}, "notes": ["BoltzTraP2 interpolated the bands from 570 irreducible k-points. The sums over the Fermi surface are at 300 K, without spin–orbit coupling. The plasma frequency is Drude's, unscreened. All electrons are taken to have one mean free path λ, which isn't calculated. Correlations that make electrons heavier are left out."], "values": {"plasma_frequency_eV": 3.1, "rms_fermi_velocity_1e5_m_per_s": 4.64, "resistivity_times_mean_free_path_1e-16_ohm_m2": 25.4, "lowest_plasma_frequency_eV": 2.49, "highest_plasma_frequency_eV": 3.37, "resistivity_times_mean_free_path_along_best_axis_1e-16_ohm_m2": 22.0, "resistivity_times_mean_free_path_along_worst_axis_1e-16_ohm_m2": 36.7}, "structure": {"cell": {"a": 3.832, "c": 14.857}, "sites": [["Y", "2a", 0, 0, 0], ["Zr", "2b", 0, 0, 0.25], ["Ni", "4f", "1/3", "2/3", 0.1451], ["P", "4f", "1/3", "2/3", 0.6265]], "relaxed_in": "r²SCAN", "starting_structure": "a calculated one, made by putting other elements into a structure from the Materials Project or the Crystallography Open Database and relaxing it with the learned potential PET-OMat"}, "ground_state": {"method": "r²SCAN", "program": "dft", "energy_above_hull_meV_per_atom": 0, "magnetic_order": "none"}, "notes_on_the_results": {"notes": ["The plasma frequency is 3.37 eV in the ab plane and 2.49 along c, with a root mean square of 3.10. On their own k-mesh, these sums have 0.27 states per eV and atom at the Fermi level.", "The resistivity times λ is 22.0 × 10⁻¹⁶ Ω m² in the ab plane and 36.7 along c, with a harmonic mean of 25.4."]}, "run_times": {"this_property": ["r²SCAN single point with band energies (12 atoms, 300 k-points, bands at 57 k-points): 24 s on 4 vCPUs (AMD EPYC).", "r²SCAN single point with band energies, 6 runs (12 atoms, 300 k-points): from 9 s (bands at 99 k-points) to 27 s (bands at 570 k-points) on 16 vCPUs (AMD EPYC), summing to 1.9 min.", "BoltzTraP2, band interpolation and Boltzmann transport, 4 runs (12 atoms): from 4 s (11 bands, 99 irreducible k-points) to 7 s (12 bands, 570 irreducible k-points) on 4 vCPUs (AMD EPYC), summing to 21 s.", "Together these used 33 vCPU-minutes."]}}